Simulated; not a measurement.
{"formula": "Tl2InPaSe4", "space_group": "P2/m", "property": "band gap", "method": {"name": "HSE06, without phonons or spin–orbit coupling", "program": "dft", "known_error": "In our tests HSE06 left no gap in two magnets that are measured to have one of about 1 eV or more."}, "notes": ["The calculation keeps the crystal's symmetry, so it could miss a gap that needs orbitals or charges to order, or atoms to pair.", "The remaining notes are on the crystal's structure and ground state.", "Few compounds of Pa have been made, so a missing competing phase is likelier than usual.", "A partly filled 5f shell has several states in r²SCAN, and a calculation can end in one that is up to 0.1 eV per atom above the lowest, with another gap and another ranking of the magnetic orders.", "r²SCAN puts the filled 5f levels of protactinium too high and the empty ones too low, which can close a gap.", "r²SCAN+rVV10 can give a metal moments that are too large, or that the real one lacks, and can choose the wrong order."], "caution": "Some of these results are doubtful; see the notes after them.", "values": {"band_gap_eV": 0.0, "sizes_of_the_largest_moments_within_atomic_spheres_μB": {"Pa": 0.96}}, "structure": {"cell": {"a": 7.488, "b": 4.106, "c": 7.908, "beta": 106.92}, "sites": [["Tl", "1a", 0, 0, 0], ["Tl", "1e", 0.5, 0.5, 0], ["In", "1f", 0, 0.5, 0.5], ["Pa", "1g", 0.5, 0, 0.5], ["Se", "2m", 0.2521, 0, 0.7069], ["Se", "2n", 0.2738, 0.5, 0.2913]], "relaxed_in": "r²SCAN+rVV10", "starting_structure": "a calculated one from the Alexandria database"}, "ground_state": {"method": "r²SCAN+rVV10", "program": "dft", "energy_above_hull_meV_per_atom": 64, "band_gap_eV": 0.0, "band_gap_with_spin_orbit_eV": 0.0, "magnetic_order": "antiferromagnetic", "kind_of_order_is_decided_in_this_method": false}, "notes_on_the_results": {"notes": ["HSE06's state is the lower of two that were found with the d or f orbitals filled differently, by 8 meV per atom.", "The remaining notes are on the crystal's structure and ground state.", "The ground state's moments on protactinium are the spins alone, without the orbital moments that spin–orbit coupling brings. The real moments on protactinium, and their order, may be quite different, or they may vanish.", "The magnetic order is undecided, since the lowest states are too close to rank with confidence."]}, "run_times": {"this_property": ["HSE06 single point with band energies, 2 runs (16 atoms, 40 k-points, bands at 9 k-points, spin-polarised): 27 to 37 min each on 32 vCPUs (Intel Xeon).", "PBEsol+U single point, 4 runs (16 atoms, 6 k-points, spin-polarised): 23 s to 2.0 min each on 4 vCPUs (Intel Xeon), summing to 4.0 min.", "PBEsol+U search for the lowest filling of the orbitals (16 atoms, 6 k-points, spin-polarised, light settings): 8.7 min on 4 vCPUs (Intel Xeon).", "Together these used 35 vCPU-hours."]}}